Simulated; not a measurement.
{"formula": "Gd2MgIrO6", "space_group": "P2_1/c", "property": "magnetic ordering temperature, exchange couplings and magnons", "method": {"name": "r²SCAN fit to collinear orders' energies, with a classical Monte Carlo", "program": "The DFT code and UppASD 6.0.2", "known_error": "On insulators in our tests, it came within a quarter of the measured ordering temperature for 8 of 17, and was mostly too high."}, "notes": ["These values belong to the calculated collinear order, which may well not be the real one, and another order would have others.", "The couplings are from the energies of collinear orders, with the relaxed crystal held. 24 runs were made, in cells of up to 40 atoms. The k-meshes have 36 to 72 points.", "The Curie–Weiss temperature is much rougher than an ordering temperature, and can have the wrong sign where couplings compete.", "A coupling's neighbours are the number of such pairs that an atom of its first site has, on average.", "The values leave out spin–orbit coupling.", "The remaining notes are on the crystal's structure and ground state.", "The ground state's two gaps alone don't show whether spin–orbit coupling has inverted the bands.", "The magnetic orders were compared without spin–orbit coupling, which is strong on Ir, and can change which is lowest.", "r²SCAN can choose the wrong magnetic order, or give one to a crystal that really has none."], "caution": "Some of these results are doubtful; see the notes after them.", "structure": {"cell": {"a": 5.354, "b": 5.706, "c": 9.354, "beta": 125.04}, "sites": [["Gd", "4e", 0.2704, 0.0707, 0.7475], ["Mg", "2a", 0, 0, 0], ["Ir", "2d", 0.5, 0, 0.5], ["O", "4e", 0.1426, 0.0354, 0.2529], ["O", "4e", 0.2466, 0.6988, 0.0569], ["O", "4e", 0.3719, 0.2024, 0.0562]], "relaxed_in": "r²SCAN", "starting_structure": "a calculated one from the Materials Project"}, "values": {"curie_temperature_K": null, "mean_field_temperature_K": null, "curie_weiss_temperature_K": -9.1, "model_keeps_the_order": null, "magnon_bandwidth_meV": null, "mean_spins_with_what_they_induce_μB": {"Gd": 7.0, "Ir": 1.0}, "chief_couplings": [{"pair": "Gd–Ir", "distance_Å": 3.12, "neighbours": 1, "spins": "opposed", "J_meV": -2.07}, {"pair": "Gd–Ir", "distance_Å": 3.21, "neighbours": 1, "spins": "opposed", "J_meV": -0.79}, {"pair": "Gd–Ir", "distance_Å": 3.4, "neighbours": 1, "spins": "opposed", "J_meV": -1.08}, {"pair": "Gd–Ir", "distance_Å": 3.79, "neighbours": 1, "spins": "opposed", "J_meV": -0.29}, {"pair": "Gd–Gd", "distance_Å": 3.75, "neighbours": 2, "spins": "parallel", "J_meV": -0.29}, {"pair": "Gd–Gd", "distance_Å": 3.88, "neighbours": 1, "spins": "parallel", "J_meV": -0.33}, {"pair": "Gd–Gd", "distance_Å": 3.96, "neighbours": 1, "spins": "parallel", "J_meV": -0.13}, {"pair": "Gd–Gd", "distance_Å": 4.08, "neighbours": 2, "spins": "parallel", "J_meV": -0.07}, {"pair": "Ir–Ir", "distance_Å": 5.47, "neighbours": 4, "spins": "parallel", "J_meV": 1.0}, {"pair": "Ir–Ir", "distance_Å": 5.47, "neighbours": 4, "spins": "parallel", "J_meV": -0.81}, {"pair": "Ir–Ir", "distance_Å": 5.71, "neighbours": 2, "spins": "parallel", "J_meV": -0.19}]}, "ground_state": {"method": "r²SCAN", "program": "dft", "energy_above_hull_meV_per_atom": 13, "magnetic_order": "ferrimagnetic", "kind_of_order_is_decided_in_this_method": false}, "notes_on_the_results": {"notes": ["Some of its fitted couplings may be false, so none of these values can be relied on.", "They are fitted to E = −Σ J e·e over pairs of unit vectors, so a positive J favours parallel spins. There are 16 couplings, out to 5.7 Å, which take in those of longer bonds. Of the couplings, 5 are too small to tell from none, and taken as none. The fit misses the energies by 0.07 meV per spin, where those energies span 5.7 meV per spin. So large a misfit could hide weak couplings that matter, so the results are rough.", "All of one atom's couplings add up to: Gd +3.05, Ir +8.83 meV. In such a sum each counts as positive where it favours this order. In the model, parallel spins lie 5.6 meV per spin above this order, with the structure held.", "Cooled in UppASD, the model ends in a spiral or canted state, 0.05 meV per spin below this order. That gain is 2.1% of the cooled state's energy. In that state the Gd–Ir pairs at 3.40 Å that are opposed in this order have a mean cosine of −0.23, and the Ir–Ir pairs at 5.47 Å that are parallel in this order have a mean cosine of +0.42. The gain is under twice what the fit misses its own energies by, so it doesn't show which state is really lower.", "In a classical Monte Carlo (UppASD) the cooled state orders at 17 K, against 31 K in mean field. Since that state isn't the collinear order that was calculated, neither of its temperatures is given as a value. In a ferrimagnet the Curie–Weiss temperature describes only the susceptibility far above the transition, and says little about the transition itself.", "The fit has strong couplings of opposite signs at about 5.5 Å. They may stand in for a longer bond that it lacks, in which case its ordering temperature and magnons may be far off.", "With the same couplings, quantum spins that all had one S would have mean-field and Curie–Weiss temperatures (S + 1)/S times as large as these classical ones. But the model's moments differ in size, and if the real spins do too, no such factor holds.", "The remaining notes are on the crystal's structure and ground state.", "The magnetic order is undecided, since the lowest states are too close to rank with confidence.", "The gap depends on the order: in r²SCAN and on the same k-points, another state, with opposed spins and no net moment, has a gap that is 0.19 eV wider.", "Without a U, the gap in r²SCAN of a compound with moments on an open d shell can be several times too narrow."]}, "run_times": {"this_property": ["r²SCAN single point, 24 runs (spin-polarised): from 16 s (20 atoms, 72 k-points) to 63 s (40 atoms, 45 k-points) on 16 vCPUs (AMD EPYC), summing to 11 min.", "UppASD, classical Heisenberg Monte Carlo temperature scan with the model's ground state (6 spins and 38 couplings per cell, supercells of some thousands of spins): 28 s on 16 vCPUs (Intel Xeon).", "Together these used 2.9 vCPU-hours."]}}